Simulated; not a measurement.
{"formula": "CaMnAmTiO6", "space_group": "Pc", "property": "relaxed structure and formation energy", "method": {"name": "r²SCAN+U (U = 1.7 eV on Mn and 1.4 eV on Ti)", "program": "dft", "known_error": "On oxides and halides with a U in our tests, it missed measured formation enthalpies by 0.03 eV per atom and volumes by 1% on average."}, "notes": ["DFT took every step of the relaxation. No distortion of lower symmetry was looked for, except any that an order of spins or orbitals brings, so the crystal may be unstable against one.", "The values with spin–orbit coupling rest on a further run, with no atom moved and the spins started along c. All the others leave it out. With Pa to Cm we haven't tested the coupling's effect on the formation energy against measurement, and it can differ much between functionals and between programs.", "The hull is built from a list of measured and predicted phases of these elements, in the same method. Most of those were relaxed by a learned potential and then loosely by DFT, which in a few left the potential's cell as it was.", "The energies of the metals with a U, and of O₂, F₂ and Cl₂, each have a shift that is fitted to measured formation enthalpies.", "The density takes Am's mass number as 243.", "A label such as O1 counts that element's sites, in the structure's order.", "Our list of phases has no other structure of this formula, so none was compared.", "Nearly all the compounds of Am from which the hull is built are copies of like elements' compounds, so a missing competing phase is likelier than usual.", "A partly filled 5f shell has several states in r²SCAN, and a calculation can end in one that is up to 0.1 eV per atom above the lowest, with another gap and another ranking of the magnetic orders. In our tests against measurement, r²SCAN bound trivalent americium too weakly, by about 0.8 eV for each Am atom, and tetravalent by 0.4. So it can make americium divalent where it really isn't.", "The moments on americium are the spins alone, without the orbital moment. In trivalent americium, the usual kind, the orbital moment cancels the spin, so americium may really have no moment.", "Americium has no stable isotope, so this crystal is radioactive.", "With spin–orbit coupling a gap in r²SCAN+U is usually too narrow, so it needn't be nearer the real one than the gap without.", "r²SCAN+U can choose the wrong magnetic order, or give one to a crystal that really has none."], "caution": "Some of these results are doubtful; see the notes after them.", "values": {"formation_energy_eV_per_atom": -3.061, "energy_above_hull_meV_per_atom": 32, "band_gap_eV": 0.12, "gap_is_direct": false, "least_direct_gap_eV": 0.62, "density_g_per_cm3": 6.95, "volume_Å3_per_atom": 11.51, "magnetic_order": "ferrimagnetic", "kind_of_order_is_decided_in_this_method": false, "net_moment_μB_per_formula_unit": 2.0, "formation_energy_with_spin_orbit_eV_per_atom": -3.072, "band_gap_with_spin_orbit_eV": 0.0, "dimensions_of_bonding": 3, "is_polar": true, "nearest_neighbours_Å": {"Mn–O": 1.89, "Ti–O": 1.92, "Am–O": 2.31, "Ca–O": 2.34}, "neighbours": {"Ca": "8 O at 2.34 to 2.68 Å [1 more O at 3.14 Å]", "Mn": "6 O at 1.89 to 2.13 Å [MnO₆ octahedron, uneven bonds]", "Am": "8 O at 2.31 to 2.66 Å [2 more O at 3.15 to 3.23 Å]", "Ti": "6 O at 1.92 to 2.02 Å [TiO₆ octahedron]", "O1 and O2": "1 Mn at 1.89 to 1.90 Å, 1 Ti at 1.97 to 1.99 Å (Mn–O–Ti 153 to 154°), 1 Am at 2.36 to 2.46 Å and 1 Ca at 2.36 to 2.42 Å", "O3 and O5": "1 Ti at 1.94 to 1.96 Å, 1 Mn at 2.05 to 2.11 Å, 1 Am at 2.31 to 2.36 Å and 2 Ca at 2.57 to 2.68 Å", "O4 and O6": "1 Ti at 1.92 to 2.02 Å, 1 Mn at 2.04 to 2.13 Å, 1 Ca at 2.34 to 2.38 Å and 2 Am at 2.56 to 2.66 Å"}, "shortest_distances_of_other_pairs_Å": {"Ca–Ti": 3.14, "Ca–Mn": 3.14, "Am–Ti": 3.15, "Mn–Am": 3.16, "Mn–Ti": 3.75, "Ca–Am": 3.8}, "lowest_mixture_of_other_formulas": [{"formula": "CaTiO3", "space_group": "Pnma", "share_of_atoms": 0.5, "formation_energy_eV_per_atom": -3.455, "structure_is_from": "the Materials Project"}, {"formula": "Am9O16", "space_group": "P-1", "share_of_atoms": 0.278, "formation_energy_eV_per_atom": -3.286, "structure_is_by_analogy": true}, {"formula": "Mn3O4", "space_group": "I4_1/amd", "share_of_atoms": 0.156, "formation_energy_eV_per_atom": -2.061}, {"formula": "MnO", "space_group": "Fm-3m", "share_of_atoms": 0.067, "formation_energy_eV_per_atom": -1.97, "structure_is_from": "the Materials Project"}], "energy_above_that_mixture_meV_per_atom": 32}, "structure": {"cell": {"a": 5.443, "b": 5.619, "c": 9.247, "beta": 125.53}, "sites": [["Ca", "2a", 0, 0.1984, 0], ["Mn", "2a", 0.2581, 0.2478, 0.7504], ["Am", "2a", 0.5135, 0.3004, 0.5008], ["Ti", "2a", 0.7572, 0.2464, 0.2482], ["O", "2a", 0.0908, 0.2242, 0.505], ["O", "2a", 0.422, 0.2692, 0.9944], ["O", "2a", 0.5024, 0.0667, 0.2919], ["O", "2a", 0.5998, 0.4535, 0.7875], ["O", "2a", 0.9085, 0.0461, 0.7102], ["O", "2a", 1.0046, 0.4385, 0.2087]], "relaxed_in": "r²SCAN+U (U = 1.7 eV on Mn and 1.4 eV on Ti)", "before_relaxation": {"source": "a guess, made by putting other elements into another crystal's structure, with its cell estimated from like compounds, by learned potentials and a fit to DFT's volumes", "space_group": "Pc", "cell": {"a": 5.443, "b": 5.581, "c": 9.217, "beta": 125.62}, "sites": [["Ca", "2a", 0, 0.2011, 0], ["Mn", "2a", 0.2639, 0.2476, 0.7505], ["Am", "2a", 0.5255, 0.3029, 0.5002], ["Ti", "2a", 0.7627, 0.2441, 0.2491], ["O", "2a", 0.1041, 0.2244, 0.5041], ["O", "2a", 0.4198, 0.2735, 0.9959], ["O", "2a", 0.5278, 0.0518, 0.2973], ["O", "2a", 0.6048, 0.4672, 0.7962], ["O", "2a", 0.9168, 0.0351, 0.7033], ["O", "2a", 0.9949, 0.4489, 0.2033]]}}, "notes_on_the_results": {"notes": ["Through its 8 O, Ca shares faces with 1 Mn and 1 Ti, edges with 2 Mn, 4 Am and 2 Ti, and corners with 4 Ca, 1 Mn, 2 Am and 1 Ti. Through its 6 O, Mn shares faces with 1 Ca and 1 Am, edges with 2 Ca and 2 Am, and corners with 1 Ca, 1 Am and 6 Ti. Through its 8 O, Am shares faces with 1 Mn and 1 Ti, edges with 4 Ca, 2 Mn and 2 Ti, and corners with 2 Ca, 1 Mn, 4 Am and 1 Ti. Through its 6 O, Ti shares faces with 1 Ca and 1 Am, edges with 2 Ca and 2 Am, and corners with 1 Ca, 6 Mn and 1 Am.", "The formation energy is relative to fcc Ca, Mn's fitted energy, distorted double hcp Am (antiferromagnetic in r²SCAN, unlike the real metal), Ti's fitted energy and O₂'s fitted energy.", "The relaxed crystal is itself among the listed phases, one built by analogy with a form of CaNdMnTiO₆.", "The magnetic order is undecided, since the lowest states are too close to rank with confidence.", "The gap depends on the order: in r²SCAN+U and on the same k-points, another state, with opposed spins and no net moment, has a gap that is 0.35 eV wider.", "Occupations of the d shells' natural orbitals, out of 1 for each spin, with U = 1.7 eV on Mn and 1.4 eV on Ti: Mn, majority 0.99 × 3, 0.98, 0.43 and minority 0.24, 0.16, 0.10, 0.09, 0.06; Ti, majority 0.31, 0.28, 0.18 × 2, 0.16 and minority 0.30, 0.28, 0.19, 0.17, 0.16.", "The electrons with a U may settle in several states, and this is the lowest that a search found in this cell.", "The band gap runs from the top of the valence bands at Γ in the majority spin to the bottom of the conduction bands at Γ in the other. The least direct gap within one spin lies at a point near k = (0, 0.25, 0). r²SCAN puts the filled 5f levels of americium too high and the empty ones too low, so the real gap may be much wider than r²SCAN's, as it was by 1.5 to 2 eV in our tests of three dioxides. Here k is in the reciprocal axes of the conventional cell.", "With spin–orbit coupling any gap is at most 0.02 eV."]}, "run_times": {"relaxation_and_ground_state": ["r²SCAN+U single point, 4 runs (20 atoms, spin-polarised): from 30 s (24 k-points, light settings) to 1.8 min (36 k-points) on 4 vCPUs (Intel Xeon), summing to 4.7 min.", "r²SCAN+U single point, 25 runs (spin-polarised): from 35 s (20 atoms, 90 k-points, light settings) to 8.8 min (40 atoms, 210 k-points) on 16 vCPUs (Intel Xeon), summing to 50 min.", "r²SCAN+U search for the lowest filling of the orbitals, 2 runs (20 atoms, 12 k-points, spin-polarised, light settings): 27 s to 2.9 min each on 4 vCPUs (Intel Xeon).", "r²SCAN+U relaxation, 3 runs (spin-polarised): from 8.7 min (20 atoms, 180 k-points, 8 steps) to 17 min (20 atoms, 200 k-points, 12 steps) on 16 vCPUs (Intel Xeon), summing to 36 min.", "r²SCAN+U single point with band energies, 3 runs (20 atoms, spin-polarised): from 46 s (60 k-points, bands at 16 k-points) to 7.5 min (420 k-points, bands at 166 k-points) on 16 vCPUs (Intel Xeon), summing to 12 min.", "r²SCAN+U+SOC single point with band energies (20 atoms, 60 k-points, bands at 16 k-points): 7.6 min on 16 vCPUs (Intel Xeon).", "Together these used 29 vCPU-hours."]}}